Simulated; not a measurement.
{"property": "local vibrational modes of a defect", "host": "germanium", "formula": "Ge", "defect": "Al on a site of Ge paired with N on a site of Ge", "symbol": "Al_Ge–N_Ge", "charge": "0", "space_group_of_the_host": "Fd-3m", "series": ["Local modes of N on a site of Ge paired with another defect, in germanium", "Local modes of Al_Ge–N_Ge in germanium, by charge", "Local modes of Al_Ge–N_Ge(0) across hosts"], "method": "Every value is calculated by DFT, and not measured, in the plane-wave PAW program VASP 6.6.1, and is in the meta-GGA r²SCAN unless it's under another method's name. The cell has 64 sites, on the measured lattice (at 298 K, doi:10.1107/S0021889875010965), with a shifted 2×2×2 k-mesh, a cutoff of 500 eV and the PAW files Al, Ge_d and N_GW_new. Each run began with a rough one in PBEsol. The form and spin that it starts from were the lowest at this charge in HSE06, in a search of many sites, shapes and spins in our DFT code, on an earlier build, in which this charge is stable for some Fermi levels. That leaves out states whose carrier spreads into the host's bands. Such a search misses a lower form in about 4% of cases. r²SCAN relaxed that start, and moved each light atom (Al#2 and N#1) by ±0.02 Å along three axes. The other force constants began as the perfect supercell's in r²SCAN, with guessed springs for new bonds. Those that a local mode needs were then calculated, by further moves along it, until at least 95% of it lay along calculated moves. That analysis is by our own code. To compare methods, r²SCAN, the screened hybrid HSE06 and the GGAs PBEsol and RPBE were each set to relax the defect in a cell of 64 sites with one k-point, and to move it there along the highest of those modes, up to three (only the highest of a degenerate set), allowing for a small change in their shape. All keep that one lattice. Each method's own would change its values. There is no dispersion term, spin–orbit coupling, temperature or zero-point expansion of the lattice.", "lab_check": "For modes of heavier atoms, r²SCAN passed a check against 45 measured lines in semiconductors, with none in an oxide. It found no mode for one. Its harmonic values of the rest were 2.0% off on average and 9% at worst, and its changes between defects in one host were 8% off, with the right sign in 269 of the 270 that were over 3%. HSE06 was about 2% off, and PBEsol and RPBE 3 to 4% too low. Over both H and heavier atoms, 45 isotope shifts were 4.6% off. Most of the measured lines were read in abstracts, reviews and tables, and no mode in a gap of the host's bands was among them.", "known_error": "No larger cell was tried in this host. In silicon, a cell of this size with this k-mesh mostly gave wavenumbers up to 3% lower than one of 216 sites, and another structure for H beside Pt or Ag. Harder PAW files at 950 eV changed 115 defects' modes by 0.5% on average and 7% at most. Moving every atom changed three defects' by at most 0.2%. A mode near a band's edge can count as local in one cell and not in another, and one can be missed if it's weakly localised, above all in a gap, or if it lies mostly on a displaced neighbour. Under 1,000 cm⁻¹ HSE06's values, which come from its forces, are now and then rough. ", "definitions": "A local mode here lies outside the perfect crystal's phonon bands (over 1% above their top, or in a gap and 2.5% clear of them), and has at least 30% of its kinetic energy on the light atoms and their neighbours. The defect's other atoms may have modes of their own, which are given apart, and only where they were calculated and lie over 2% above the bands. The point group is that of the atoms within about 3 Å of the defect, to 0.05 Å. Modes that it makes degenerate are given as one, at their mean, since the cell's shape and its k-points can split them, and can lower the point group too. Wavenumbers are harmonic unless they're called anharmonic, and are for each element's commonest isotope. Whether a mode shows in infrared absorption or Raman scattering isn't calculated. A light atom's force constants and own wavenumbers are with every other atom held, along its three principal axes, and aren't lines of a spectrum. Its quartiles are those of the wavenumbers among which its kinetic energy along that axis is shared once all atoms move. Inside the host's bands these are rough, since they rest mostly on the perfect crystal's force constants, and are no sharp lines. A small v is a vacancy.", "structure_in_r²SCAN": {"shape": "One N lies on a 4-fold site of Ge, with 1 Al at 2.02 Å and 3 Ge at 2.13 Å. One Al lies 0.48 Å from a 4-fold site of Ge, with 1 N at 2.02 Å and 3 Ge at 2.52 Å. Those two atoms are 2.02 Å apart.", "point_group": "C3v", "atoms_Å": {"N#1": "0.000 0.000 0.000", "Al#2": "1.163 1.163 1.164", "Ge#3": "-1.217 1.253 -1.216", "Ge#4": "1.253 -1.216 -1.216", "Ge#5": "-1.218 -1.218 1.255", "Ge#6": "0.037 2.757 2.758", "Ge#7": "2.756 2.757 0.038", "Ge#8": "2.756 0.037 2.758"}, "largest_force_left_eV/Å": 0.009}, "electrons_in_r²SCAN": {"net_spin_μB": 0, "least_gap_within_one_spin_at_the_k_point_eV": 0.38, "energies_of_other_net_spins_above_it_unrelaxed_with_64_sites_and_one_k_point_eV": {"2 μB": 0.48}}, "top_of_the_host's_phonon_bands_in_r²SCAN": "297 cm⁻¹, from the force constants of a perfect cell of 216 sites.", "local_modes": [{"r²SCAN_wavenumber_cm⁻¹": 499, "degeneracy": 1, "lies": "68% above the host's phonon bands", "motion": "It's shared by N#1 and Al#2.", "shares_of_its_kinetic_energy": {"N#1": 0.81, "Al#2": 0.17}, "moves_for_a_longest_of_1": {"N#1": "-0.58 -0.58 -0.58", "Al#2": "0.19 0.19 0.19"}, "changes_of_bonds_with_those_moves": {"N#1–Al#2": 1.32, "Al#2–Ge#7": -0.17, "Al#2–Ge#8": -0.17, "Al#2–Ge#6": -0.17, "N#1–Ge#4": -0.33, "N#1–Ge#3": -0.33, "N#1–Ge#5": -0.32}, "direction_of_N#1's_move": "0° from a ⟨111⟩ direction", "isotopes_in_r²SCAN": [{"change": "¹⁵N in place of ¹⁴N at N#1", "wavenumber_cm⁻¹": 485, "shift_cm⁻¹": -13.6}], "by_method_with_64_sites_and_one_k_point_cm⁻¹": {"r²SCAN": 507, "HSE06": 505, "PBEsol": 504, "RPBE": 514}, "methods'_range_as_%_of_their_mean": 2.0}, {"r²SCAN_wavenumber_cm⁻¹": 391, "degeneracy": 2, "split_in_this_cell_into_cm⁻¹": [392, 390], "lies": "32% above the host's phonon bands", "shares_of_its_kinetic_energy": {"N#1": 0.77, "Al#2": 0.15}, "isotopes_in_r²SCAN": [{"change": "¹⁵N in place of ¹⁴N at N#1", "wavenumber_cm⁻¹": 381, "shift_cm⁻¹": -9.9}], "by_method_with_64_sites_and_one_k_point_cm⁻¹": {"r²SCAN": 396, "HSE06": 418, "PBEsol": 381, "RPBE": 391}, "methods'_range_as_%_of_their_mean": 9.2}, {"r²SCAN_wavenumber_cm⁻¹": 325, "degeneracy": 2, "split_in_this_cell_into_cm⁻¹": [325, 325], "lies": "10% above the host's phonon bands", "motion": "It's shared by N#1 and Al#2.", "shares_of_its_kinetic_energy": {"Al#2": 0.59, "N#1": 0.13, "Ge#6": 0.07, "Ge#8": 0.07, "Ge#7": 0.07}, "isotopes_in_r²SCAN": [{"change": "¹⁵N in place of ¹⁴N at N#1", "wavenumber_cm⁻¹": 324, "shift_cm⁻¹": -1.6}], "by_method_with_64_sites_and_one_k_point_cm⁻¹": {"r²SCAN": 330, "HSE06": 336, "PBEsol": 323, "RPBE": 335}, "methods'_range_as_%_of_their_mean": 4.0}, {"r²SCAN_wavenumber_cm⁻¹": 313, "degeneracy": 1, "lies": "6% above the host's phonon bands", "shares_of_its_kinetic_energy": {"Al#2": 0.51, "N#1": 0.09, "Ge#7": 0.06, "Ge#6": 0.06, "Ge#8": 0.06, "Ge#3": 0.04, "Ge#4": 0.04, "Ge#5": 0.04}, "moves_for_a_longest_of_1": {"N#1": "-0.34 -0.34 -0.33", "Al#2": "-0.58 -0.58 -0.57", "Ge#3": "0.11 0.04 0.11", "Ge#4": "0.04 0.11 0.11", "Ge#5": "0.11 0.11 0.04", "Ge#6": "-0.06 0.14 0.14", "Ge#7": "0.14 0.14 -0.06", "Ge#8": "0.14 -0.06 0.14"}, "changes_of_bonds_with_those_moves": {"N#1–Al#2": -0.42, "Al#2–Ge#7": 0.69, "Al#2–Ge#8": 0.68, "Al#2–Ge#6": 0.67, "N#1–Ge#4": -0.28, "N#1–Ge#3": -0.28, "N#1–Ge#5": -0.3}, "direction_of_Al#2's_move": "0° from a ⟨111⟩ direction", "isotopes_in_r²SCAN": [{"change": "¹⁵N in place of ¹⁴N at N#1", "wavenumber_cm⁻¹": 312, "shift_cm⁻¹": -1.0}]}], "light_atoms_in_r²SCAN": [{"atom": "Al#2", "neighbours_Å": {"N#1": 2.015, "Ge#7": 2.519, "Ge#8": 2.519, "Ge#6": 2.519}, "principal_axes": [{"axis": "-0.58 -0.58 -0.58", "force_constant_eV/Å²": 10.3, "own_wavenumber_cm⁻¹": 322, "quartiles_cm⁻¹": [260, 310, 310]}, {"axis": "-0.35 -0.46 0.81", "force_constant_eV/Å²": 9.22, "own_wavenumber_cm⁻¹": 305, "quartiles_cm⁻¹": [280, 330, 330]}, {"axis": "-0.74 0.67 0.07", "force_constant_eV/Å²": 9.21, "own_wavenumber_cm⁻¹": 305, "quartiles_cm⁻¹": [280, 330, 330]}]}, {"atom": "N#1", "neighbours_Å": {"Al#2": 2.015, "Ge#4": 2.128, "Ge#3": 2.128, "Ge#5": 2.131}, "principal_axes": [{"axis": "-0.57 -0.57 -0.58", "force_constant_eV/Å²": 11.1, "own_wavenumber_cm⁻¹": 463, "quartiles_cm⁻¹": [500, 500, 500]}, {"axis": "-0.70 0.72 -0.02", "force_constant_eV/Å²": 7.02, "own_wavenumber_cm⁻¹": 369, "quartiles_cm⁻¹": [390, 390, 390]}, {"axis": "-0.43 -0.40 0.81", "force_constant_eV/Å²": 6.96, "own_wavenumber_cm⁻¹": 368, "quartiles_cm⁻¹": [390, 390, 390]}]}], "bonds_by_method_with_64_sites_and_one_k_point_Å": {"N#1–Al#2": {"r²SCAN": 2.011, "HSE06": 2.019, "PBEsol": 2.004, "RPBE": 2.0}}, "host_crystal": {"primitive_cell_Å": ["0.0000 2.8289 -2.8289", "-2.8285 -2.8288 0.0000", "0.0000 2.8289 2.8289"], "supercell_matrices": {"64 sites": [[2, 4, 2], [2, 0, 2], [2, 0, -2]]}}, "run_times": ["r²SCAN relaxation, force constants and local modes, in VASP, in the small cell, on a 2×2×2 k-mesh (64 atoms): 6,897 s on 32 vCPUs (Intel Xeon).", "r²SCAN relaxation and displacements, in VASP, in the small cell (64 atoms): 2,547 s on 16 vCPUs (Intel Xeon).", "HSE06 relaxation and displacements, in VASP, in the small cell (64 atoms): 4,841 s on 32 vCPUs (Intel Xeon).", "PBEsol relaxation and displacements, in VASP, in the small cell (64 atoms): 903 s on 16 vCPUs (AMD EPYC).", "RPBE relaxation and displacements, in VASP, in the small cell (64 atoms): 889 s on 16 vCPUs (AMD EPYC).", "r²SCAN single point at another spin, in VASP, in the small cell (64 atoms): 163 s on 32 vCPUs (AMD EPYC)."]}